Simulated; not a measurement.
{"step": "SiH3CH3* → CH3* + SiH3*", "covered_by": "Mo*, 24 in the cell, or 19.4 a nm²", "face": "tetragonal MoSi₂(112)", "about": "Part of a network of reactions for the thermal atomic layer deposition of MoSi2 on itself. The slab was cut from the crystal at rev-vdW-DF2's lattice (a = 3.215, c = 7.867 Å), and is 8.3 Å thick, with its lowest 57% of atoms held and Si outermost. In rev-vdW-DF2 it had the lowest surface energy of 19 endings of 9 low-index faces that aren't polar, each in its smallest cell, at chemical potentials midway between those of the film's equilibria with its two neighbouring solids. In rev-vdW-DF2's tests of this slab with Cl, CO and an adatom, a finer k-mesh than the energies' moved an energy of adsorption by up to 0.02 eV (1.8%), a wider cell (where the site was the same) by 0.03 eV (2.3%), and more held layers by 0.09 eV (7.4%), where the percentages are of those energies' mean size. Its outer atoms shift off their symmetric places, in patterns that lie within 0.02 eV a cell of one another. The film is taken to be this form of the crystal, though it may grow in another, or be amorphous.", "method": "Plane-wave PAW DFT in our DFT code. rev-vdW-DF2 made the structures and vibrations, from starts that learned potentials proposed, and r²SCAN+rVV10, optB88-vdW and RPBE are single points on those structures. optB88-vdW is close kin to rev-vdW-DF2, so their agreement shows little. RPBE has no dispersion, so it binds large fragments too weakly, to the slab and to each other. A star marks what is adsorbed. Energies are electronic, with no zero-point energy unless they say so. PET-MAD ran with D3 dispersion. The slab is Mo24Si60, with its lowest 48 atoms held, in a cell of 1.24 nm² by 27.5 Å, with a dipole correction. Its k-mesh is 2×2 shifted for structures and 3×3 for energies, which are extrapolated from a Gaussian smearing of 0.2 eV. Each energy had a search for lower electronic states. rev-vdW-DF2's also tested for a magnet, and the other methods have spin only where it found one. In a bond or a structure the slab's atoms are marked (s) and the layer's (l), and z is from the slab's highest atom under the layer alone. Atoms count as bonded within 1.22 times the sum of their covalent radii plus 0.1 Å, and hollows of different stacking aren't told apart. Wavenumbers are with the slab held still, so by the reduced mass the stretch of a bond to one of its atoms is too low, by up to about half where that atom is much the lighter. The layer is held still too, so the stretch of a heavy atom's bond to one of its light atoms can be several times too low. The layer serves as the surface. Its atoms stay near their places in the lowest arrangement found in which all touch the slab, and none of the slab's moves by over about 1.8 Å. Each energy is taken against that layer alone. Whatever the equation names is added to the whole layer. Whether such a layer would form, or last at a process's temperature, isn't tested here. Each reactant and product is at its lowest found, in a cell of its own with the whole layer.", "the_layer_alone_in_rev-vdW-DF2": {"copies_by_their_bonds": {"Mo to 1 Si": 9, "Mo to 2 Mo and 5 Si": 6, "Mo to 1 Mo and 2 Si": 3, "Mo to 1 Mo and 3 Si": 3, "Mo to 2 Si": 3}, "contacts_of_bonding_length_between_copies": {"Mo–Mo": 73}}, "search": "The learned potential PET-MAD began 18 scans and 40 guesses with the bonds half made, and refined the lowest. DFT tried 2 of its lowest paths, and a lower one may exist. Moves between sites are taken to be faster than the step.", "known_errors": ["Against 15 barriers of small molecules on Ru, Rh, Ir and NiAl, derived from measurements (three are those of functionals that match molecular beams, one of them RPBE), the mean absolute error was 0.41 eV (46% of the mean size) in rev-vdW-DF2, 0.50 (55%) in r²SCAN+rVV10, 0.35 (39%) in optB88-vdW and 0.16 (18%) in RPBE. On average rev-vdW-DF2 put the 7 from the gas 0.56 eV (77%) too low, the 5 splittings on the surface 0.29 eV (31%) too low and the 3 recombinations 0.28 eV (22%) too high. In rev-vdW-DF2, 29 differences between them of over 0.2 eV (0.87 on average) were 58% off, and 86% had the right sign. So rev-vdW-DF2 missed our pass mark (0.2 eV and 25%, with differences under 50% off and 85% right in sign). RPBE met it. Trends between faces are barely tested. No measured case had a halogen, a precursor or a large ligand, or was on Mo or a silicide.", "That check is of clean faces. Among spectators only two values were checked, water's binding among O on Ru and CO's barrier to burning among O on Rh (with 0.44 of a layer, against the measured 0.5), and the mean absolute error was 0.18 eV (20% of the mean size) in rev-vdW-DF2, 0.33 (37%) in r²SCAN+rVV10, 0.18 (21%) in optB88-vdW and 0.27 (30%) in RPBE. These are too few for a pass.", "A lower arrangement may exist. A fragment that is no step's reactant has seldom had such a start.", "Of 161 random states and tops on covered faces, a search twice as long from another seed found one lower by over 0.1 eV for 29 (18%), by 1.12 eV at most, and only a higher one for 25. It found one for 1 of the 2 that had none.", "In 14 random cases with no spin in the narrower cells, VASP's r²SCAN+rVV10 gave the saddles' heights over their two ends within 0.008 eV of this program's on average (1.0% of their mean size), and 0.04 eV at worst."], "outcome": "The top is a saddle that was converged on DFT's forces, with a negative curvature along its mode. DFT relaxations from its two sides gave the structures before and after it. Those could stop at 0.05 eV/Å, so either may be a shelf and no true minimum.", "top_above_the_reactants_eV": {"covered": {"rev-vdW-DF2": 0.44, "r²SCAN+rVV10": 0.35, "optB88-vdW": 0.56, "RPBE": 0.68, "range": "0.33 eV, 65% of their mean size (0.21 eV without RPBE)"}, "clean": {"rev-vdW-DF2": 1.24, "r²SCAN+rVV10": 1.25, "optB88-vdW": 1.35, "RPBE": 1.48}}, "top_above_the_free_molecule_eV": {"covered": {"rev-vdW-DF2": -1.7, "r²SCAN+rVV10": -2.05, "optB88-vdW": -1.51, "RPBE": -0.81, "range": "1.24 eV, 82% of their mean size (0.54 eV without RPBE)", "signs": "agree"}, "clean": {"rev-vdW-DF2": 0.93, "r²SCAN+rVV10": 0.93, "optB88-vdW": 0.97, "RPBE": 1.62}}, "top_above_the_products_eV": {"covered": {"rev-vdW-DF2": 1.73, "r²SCAN+rVV10": 1.86, "optB88-vdW": 1.53, "RPBE": 1.7, "range": "0.33 eV, 19% of their mean size (0.33 eV without RPBE)"}, "clean": {"rev-vdW-DF2": 2.34, "r²SCAN+rVV10": 2.49, "optB88-vdW": 2.43, "RPBE": 2.56}}, "reaction_energy_eV": {"covered": {"rev-vdW-DF2": -1.29, "r²SCAN+rVV10": -1.51, "optB88-vdW": -0.97, "RPBE": -1.02, "range": "0.54 eV, 45% of their mean size (0.54 eV without RPBE)", "signs": "agree"}, "clean": {"rev-vdW-DF2": -1.09, "r²SCAN+rVV10": -1.25, "optB88-vdW": -1.08, "RPBE": -1.08}}, "rise_of_the_top_from_the_clean_face_eV": {"rev-vdW-DF2": -2.63, "r²SCAN+rVV10": -2.98, "optB88-vdW": -2.49, "RPBE": -2.43, "range": "0.55 eV, 21% of their mean size (0.49 eV without RPBE)", "signs": "agree"}, "rates": {"about": "By transition-state theory, at kT/h over the highest in free energy of the top and the two sides, with no tunnelling, diffusion or count of equivalent paths. Where two fragments meet, a constant is per site, and is to be multiplied by both coverages. The adsorbate's atoms vibrate harmonically on a rigid slab, with imaginary modes and those under 50 cm⁻¹ raised to that, which understates the entropy of what is loosely bound. They leave out the layer's own vibrations and the entropy of its arrangements.", "°C": [200, 300, 400], "forward": {"rev-vdW-DF2_zero_point_change_to_the_top_eV": -0.09, "rev-vdW-DF2_prefactor_over_the_top_at_300_°C_per_s": "1.1e+12", "log10_rate_constant_per_s": {"rev-vdW-DF2": [8.2, 8.9, 9.4], "r²SCAN+rVV10": [9.2, 9.7, 10.1], "optB88-vdW": [7.0, 7.9, 8.5], "RPBE": [5.7, 6.8, 7.7], "range": [3.5, 2.9, 2.4], "range_without_RPBE": [2.2, 1.8, 1.6]}}, "backward": {"rev-vdW-DF2_zero_point_change_to_the_top_eV": 0.03, "rev-vdW-DF2_prefactor_over_the_top_at_300_°C_per_s": "1.4e+13", "log10_rate_constant_per_s": {"rev-vdW-DF2": [-5.7, -2.4, 0.0], "r²SCAN+rVV10": [-7.1, -3.5, -1.0], "optB88-vdW": [-3.5, -0.6, 1.5], "RPBE": [-5.4, -2.1, 0.2], "range": [3.6, 2.9, 2.5], "range_without_RPBE": [3.6, 2.9, 2.5]}}, "from_the_gas": {"about": "Of an ideal gas that is trapped at every collision, and then either leaves or takes this step, on 15 sites a nm².", "collisions_per_site_and_s_at_10_Pa": [12000.0, 11000.0, 10000.0], "log10_chance_per_collision": {"rev-vdW-DF2": [0.0, 0.0, 0.0], "r²SCAN+rVV10": [0.0, 0.0, 0.0], "optB88-vdW": [0.0, 0.0, 0.0], "RPBE": [0.0, 0.0, 0.0], "range": [0.0, 0.0, 0.0], "range_without_RPBE": [0.0, 0.0, 0.0]}}}, "in_rev-vdW-DF2": {"apart": {"SiH3CH3*": "Si to 3 Mo; H to 1 Mo (×2)", "CH3*": "C to 2 Mo; H to 1 Mo", "SiH3*": "Si to 7 Mo; H to 1 Mo (×3)"}, "along_the_path": {"before": {"eV_against_the_top_on_the_structures_mesh": -0.28, "parting_C1–Si5_Å": 1.93, "bonded": "C to 1 Mo; H to 1 Mo (×3); Si to 4 Mo"}, "top": {"eV_against_the_top_on_the_structures_mesh": 0.0, "parting_C1–Si5_Å": 2.16, "bonded": "C to 2 Mo; Si to 4 Mo; H to 1 Mo (×2)"}, "after": {"eV_against_the_top_on_the_structures_mesh": -1.02, "parting_C1–Si5_Å": 3.02, "bonded": "C to 2 Mo; H to 1 Mo (×3); Si to 4 Mo"}}, "at_the_top": {"bonds_to_the_slab_Å": {"C1–Mo(l)": [2.44, 2.7], "Si5–Mo(l)": [2.49, 2.64, 2.74, 2.87], "H7–Mo(l)": [1.77], "H8–Mo(l)": [1.81]}, "own_bonds_Å": {"C1–H2": 1.11, "C1–H3": 1.13, "C1–H4": 1.1, "C1–Si5": 2.16, "Si5–H6": 1.49, "Si5–H8": 1.77}, "bader_charge_e": -0.8, "bader_charges_e": {"C1": -0.62, "H2": 0.03, "H3": -0.01, "H4": 0.07, "Si5": 1.31, "H6": -0.63, "H7": -0.43, "H8": -0.52}, "work_function_eV": {"the_layer_alone": 4.26, "with_it": 4.26}, "wavenumbers_cm-1": "246i 121 138 191 251 286 324 361 397 486 509 676 705 802 989 1084 1356 1425 1606 1680 2118 2643 2906 2973", "structure_Å": "C1 0.00 0.00 4.36; H2 0.82 0.74 4.38; H3 -1.00 0.40 4.04; H4 -0.24 -0.24 5.41; Si5 0.75 -2.00 4.03; H6 0.94 -2.34 5.47; H7 -0.82 -3.15 4.41; H8 2.39 -1.36 4.17; Mo(l) -0.07 -0.76 2.04; Mo(l) -0.47 1.81 2.42; Mo(l) 2.81 -1.60 2.43; Mo(l) 1.16 -3.18 1.46; Mo(l) -0.93 -3.73 2.74"}}, "notes": ["SiH3CH3* is bound differently on the clean face (no bond to the slab), so the two faces' values are of unlike states."], "doubts": ["Some of these results are doubtful; see the notes after them."], "notes_on_the_results": {"doubts": ["In rev-vdW-DF2 2 of 5 starts of SiH3CH3* didn't stay as they were. The lowest of those became SiH2CH3* + H*, 0.50 eV below the given state, which may be short-lived.", "On PET-MAD 30 of 40 starts of SiH3CH3* broke up, so it may split as it lands. Its state is only the lowest that stayed whole.", "CH3* moves distant atoms of the slab or the layer by up to 0.88 Å, so its energy may include a change of the face itself.", "SiH3* moves distant atoms of the slab or the layer by up to 1.07 Å, so its energy may include a change of the face itself.", "In rev-vdW-DF2 1 of 2 starts of SiH3* didn't stay as they were. The lowest of those moved an atom of the surface by 1.8 Å, 0.57 eV below the given state, which may be short-lived.", "The clean face's top moves distant atoms of the slab by up to 0.45 Å, so its energy may include a change of the face itself."]}, "run_times": ["a search for a fragment's layers with the learned potential PET-MAD (112 atoms): 2,851 s on 16 vCPUs (AMD EPYC).", "anneals by molecular dynamics, and relaxations with a learned potential, and not DFT (108 atoms): 99 s on one shared H100.", "relaxations with a learned potential, and not DFT (108 atoms): 1 s on one shared H100.", "rev-vdW-DF2 relaxation of a slab in our DFT code, 5 runs (108 atoms): 120 to 406 s each on 16 vCPUs (AMD EPYC, Intel Xeon).", "rev-vdW-DF2 single point on a slab in our DFT code, with a search for lower electronic states, 4 runs (108 to 116 atoms): 69 to 436 s each on 16 vCPUs (AMD EPYC, Intel Xeon).", "a search for a fragment's poses with the learned potential PET-MAD (116 atoms): 611 s on 16 vCPUs (Intel Xeon).", "a search for a step's saddles with the learned potential PET-MAD (116 atoms): 2,747 s on 16 vCPUs (AMD EPYC).", "rev-vdW-DF2 search for a saddle and its ends in our DFT code, with the learned potential PET-MAD choosing the steps (116 atoms): 3,397 s on 16 vCPUs (AMD EPYC).", "r²SCAN+rVV10 single point on a slab in our DFT code, with a search for lower electronic states, 2 runs (108 to 116 atoms): 159 to 256 s each on 16 vCPUs (AMD EPYC).", "optB88-vdW single point on a slab in our DFT code, with a search for lower electronic states, 2 runs (108 to 116 atoms): 99 to 135 s each on 16 vCPUs (AMD EPYC, Intel Xeon).", "RPBE single point on a slab in our DFT code, with a search for lower electronic states, 2 runs (108 to 116 atoms): 143 to 173 s each on 16 vCPUs (Intel Xeon).", "rev-vdW-DF2 force constants of an adsorbate by finite differences in our DFT code, 2 runs (116 atoms): 431 to 1,532 s each on 16 vCPUs (AMD EPYC, Intel Xeon)."]}